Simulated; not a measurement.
{"formula": "NaAg2RhF6", "space_group": "R-3", "property": "phonon spectrum", "method": {"name": "harmonic phonons by finite displacements in r²SCAN", "program": "Our DFT code for the forces and phonopy 4.13 for the interpolation, with our own scripts for the force constants and sums", "known_error": "In our tests of r²SCAN, 11 of 136 crystals with a measured structure had an imaginary mode, and in 7 crystals whose lowest mode was at 20i to 73i cm⁻¹, VASP's lay within 9 cm⁻¹ of it."}, "notes": ["The LO–TO splitting is from Born charges and ε∞ found by perturbation theory in our DFT code with r²SCAN.", "The optical frequencies at Γ are without the shift of the longitudinal modes.", "The zone's boundary is listed only where a wave doubles the cell.", "A negative frequency is an imaginary one.", "Wavevectors q are in the reciprocal axes of the conventional cell.", "The remaining notes are on the crystal's structure and ground state.", "r²SCAN puts Cu's and Ag's filled d levels too high, so such a compound's gap is typically 1 to 2 eV too narrow, and can close."], "caution": "Some of these results are doubtful; see the notes after them.", "values": {"has_imaginary_modes": true, "most_imaginary_frequency_cm-1": -20, "most_imaginary_at": "q = (1/6, 0, 1/6)", "highest_frequency_cm-1": 564, "optical_frequencies_at_gamma_cm-1": [-15, -15, 50, 59, 95, 95, 110, 110, 175, 190, 195, 195, 201, 236, 236, 246, 252, 252, 300, 306, 306, 499, 499, 504, 512, 512, 535], "highest_longitudinal_frequency_at_gamma_cm-1": 564, "frequencies_at_zone_boundary_cm-1": {"q = (1/2, 0, 1/2)": [-7, 35, 42, 49, 52, 64, 78, 86, 89, 127, 137, 151, 192, 198, 200, 210, 211, 225, 243, 260, 280, 290, 294, 308, 502, 502, 508, 510, 537, 554], "q = (0, 0, 3/2)": [23, 23, 46, 52, 58, 58, 88, 88, 116, 121, 121, 163, 181, 209, 209, 213, 213, 226, 262, 262, 267, 289, 289, 293, 505, 505, 507, 507, 534, 555], "q = (0, 1/2, 1)": [33, 42, 44, 53, 65, 65, 74, 86, 87, 104, 121, 142, 195, 198, 204, 211, 222, 235, 244, 251, 270, 288, 301, 317, 500, 509, 514, 518, 531, 534]}, "dispersion_cm-1": {"(ζ, 0, 0)": {"ζ = 0": [-15, -15, 0, 0, 0, 50, 59, 95, 95, 110, 125, 175, 190, 195, 196, 201, 236, 246, 252, 252, 255, 299, 306, 319, 499, 499, 504, 512, 535, 564], "ζ = 1/8*": [-19, 12, 14, 26, 34, 50, 61, 93, 94, 110, 122, 172, 191, 193, 195, 206, 233, 239, 248, 255, 262, 298, 305, 318, 500, 500, 504, 512, 535, 563], "ζ = 3/4*": [25, 36, 43, 46, 54, 58, 84, 88, 91, 118, 128, 163, 188, 202, 204, 210, 216, 233, 249, 257, 271, 288, 292, 309, 499, 503, 508, 521, 534, 547], "ζ = 3/2": [33, 42, 44, 53, 65, 65, 74, 86, 87, 104, 121, 142, 195, 198, 204, 211, 222, 235, 244, 251, 270, 288, 301, 317, 500, 509, 514, 518, 531, 534]}, "(ζ, ζ, 0)": {"ζ = 0": [-15, -15, 0, 0, 0, 50, 59, 95, 95, 110, 125, 175, 190, 195, 196, 201, 236, 246, 252, 252, 255, 299, 306, 319, 499, 499, 504, 512, 535, 564], "ζ = 1/24*": [-18, -14, 12, 15, 21, 50, 60, 94, 95, 110, 124, 174, 190, 194, 195, 203, 235, 244, 249, 253, 259, 299, 306, 318, 499, 499, 504, 512, 535, 564], "ζ = 1/3*": [30, 39, 43, 51, 55, 66, 75, 78, 88, 124, 128, 147, 193, 199, 202, 212, 218, 233, 237, 262, 267, 284, 307, 309, 497, 506, 507, 524, 535, 539], "ζ = 1/2": [33, 42, 44, 53, 65, 65, 74, 86, 87, 104, 121, 142, 195, 198, 204, 211, 222, 235, 244, 251, 270, 288, 301, 317, 500, 509, 514, 518, 531, 534]}, "(0, 0, ζ)": {"ζ = 0": [-15, -15, 0, 0, 0, 50, 95, 95, 96, 110, 110, 175, 195, 195, 201, 222, 236, 236, 246, 252, 252, 300, 306, 306, 499, 499, 512, 512, 535, 554], "ζ = 1/4*": [-17, -17, 18, 19, 19, 50, 94, 94, 96, 111, 111, 175, 195, 195, 198, 227, 234, 234, 245, 253, 253, 300, 305, 305, 499, 499, 512, 512, 535, 554], "ζ = 3/4*": [-1, -1, 38, 43, 43, 59, 91, 91, 96, 116, 116, 170, 190, 199, 199, 226, 226, 236, 247, 257, 257, 298, 298, 298, 501, 501, 511, 511, 534, 555], "ζ = 3/2": [23, 23, 46, 52, 58, 58, 88, 88, 116, 121, 121, 163, 181, 209, 209, 213, 213, 226, 262, 262, 267, 289, 289, 293, 505, 505, 507, 507, 534, 555]}}, "density_of_states": {"bin_width_cm-1": 40, "percent_of_modes": [7, 15, 10, 6, 8, 14, 10, 10, 0, 0, 0, 0, 12, 8, 0], "percent_imaginary": 0.3}, "mean_frequency_cm-1": null, "zero_point_energy_meV_per_atom": null, "vibrational_entropy_J_per_K_mol_atoms": null, "isochoric_heat_capacity_J_per_K_mol_atoms": null}, "structure": {"cell": {"a": 5.836, "c": 13.632}, "sites": [["Na", "3a", 0, 0, 0], ["Ag", "6c", 0, 0, 0.2528], ["Rh", "3b", 0, 0, 0.5], ["F", "18f", 0.0271, 0.4173, 0.2476]], "relaxed_in": "r²SCAN", "starting_structure": "a calculated one from the Alexandria database"}, "ground_state": {"method": "r²SCAN", "program": "our DFT code", "energy_above_hull_meV_per_atom": 0, "magnetic_order": "none"}, "notes_on_the_results": {"notes": ["The force constants are from frozen waves at 4 distinct wavevectors, on a superlattice that is at least 11 Å across. One more wave was calculated, where the interpolation was imaginary.", "There are imaginary modes at 3 of the 5 wavevectors that were calculated. The lowest calculated mode is 20i cm⁻¹ at q = (1/6, 0, 1/6). It has 66% of its kinetic energy on F and 27% on Ag. F moves furthest. So the crystal would probably distort at 0 K, unless zero-point motion prevents it. Heat can make such a structure stable, which harmonic phonons can't show.", "The sums over the modes don't count as values, since they need every mode to be real. With every imaginary mode, which is 0.3% of all, taken as a real one of the same size, the sums over the zone give a mean frequency of 232 cm⁻¹, a zero-point energy of 43.1 meV per atom, and at 298 K an entropy of 32.2 and a heat capacity of 21.8 J/(K·mol of atoms). The lowest gap in the spectrum runs from 175 to 181 cm⁻¹.", "The dispersion's lines are in the reciprocal axes of the conventional cell, and run from Γ up to the wave that doubles the primitive cell. A point with * is interpolated, which is least sure for the lowest branches, and can make a real mode imaginary. At ζ = 0 the longitudinal modes have their shift for that direction. Here the interpolation may well make the lowest modes too soft."]}, "run_times": {"this_property": ["Our DFT code, r²SCAN single point, 14 runs (10 atoms): from 19 s (6×6×6 k-mesh) to 53 s (216 k-points) on 4 vCPUs (Intel Xeon), summing to 9.3 min.", "Our DFT code, r²SCAN single point, 54 runs: from 15 s (20 atoms, 108 k-points) to 2.7 min (60 atoms, 36 k-points) on 16 vCPUs (Intel Xeon), summing to 39 min.", "Our DFT code, r²SCAN DFPT permittivity and Born charges with their ground state (10 atoms, 5×5×5 k-mesh, further k-points of its own for the field's response): 14 s on 16 vCPUs (Intel Xeon).", "phonopy, phonon spectrum and thermal properties from given force constants (10 atoms): 3 s on 4 vCPUs (AMD EPYC).", "phonopy, phonon density of states from given force constants (10 atoms): 2 s on 4 vCPUs (AMD EPYC).", "phonopy, phonon dispersion from given force constants (10 atoms): 2 s on 4 vCPUs (AMD EPYC).", "Together these used 11 vCPU-hours."]}}